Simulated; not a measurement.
{"formula": "BaSrPd2Ga2", "space_group": "P-3m1", "property": "relaxed structure and formation energy", "method": {"name": "r²SCAN", "program": "dft", "known_error": "On alloys and other crystals with few anions or none in our tests, it missed measured formation enthalpies by 0.05 eV per atom and volumes by 1.5% on average. Its competing phases and elements may have used any of our builds. Put on one zero, their energies agreed within 0.13 meV per atom in nine of ten, but about one magnetic run in fifty ended in another state."}, "notes": ["A learned potential took the relaxation's first steps, and DFT finished it. No distortion of lower symmetry was looked for, except any that an order of spins or orbitals brings, so the crystal may be unstable against one.", "The hull is built from a list of measured and predicted phases of these elements, in the same method. Most of those were relaxed by a learned potential and then loosely by DFT, which in a few left the potential's cell as it was.", "In our tests the cohesive energies of 22 transition metals missed by 0.4 eV per atom on average, and a compound carries its elements' errors in proportion.", "The states at the Fermi level are averaged over about 0.1 eV.", "Our list of phases has no other structure of this formula, so none was compared."], "structure": {"cell": {"a": 4.385, "c": 9.301}, "sites": [["Ba", "1a", 0, 0, 0], ["Sr", "1b", 0, 0, 0.5], ["Pd", "2d", "1/3", "2/3", 0.2631], ["Ga", "2d", "1/3", "2/3", 0.7374]], "relaxed_in": "r²SCAN", "before_relaxation": {"source": "a calculated one from the Alexandria database", "space_group": "P-3m1", "cell": {"a": 4.438, "c": 9.276}, "sites": [["Ba", "1a", 0, 0, 0], ["Sr", "1b", 0, 0, 0.5], ["Pd", "2d", "1/3", "2/3", 0.2648], ["Ga", "2d", "1/3", "2/3", 0.7377]]}}, "values": {"formation_energy_eV_per_atom": -0.657, "energy_above_hull_meV_per_atom": 55, "cohesive_energy_eV_per_atom": 3.61, "band_gap_eV": 0.0, "states_at_fermi_level_per_eV_per_atom": 0.64, "unenhanced_sommerfeld_coefficient_mJ_per_K2_per_mol_of_atoms": 1.51, "density_g_per_cm3": 6.19, "volume_Å3_per_atom": 25.81, "magnetic_order": "none", "dimensions_of_bonding": 3, "is_polar": false, "nearest_neighbours_Å": {"Pd–Ga": 2.53, "Sr–Pd": 3.36, "Ba–Ga": 3.52}, "neighbours": {"Ba": "6 Ga at 3.52 Å and 6 Pd at 3.52 Å", "Sr": "6 Pd at 3.36 Å and 6 Ga at 3.36 Å", "Pd": "3 Ga at 2.53 Å, 3 Sr at 3.36 Å and 3 Ba at 3.52 Å", "Ga": "3 Pd at 2.53 Å, 3 Sr at 3.36 Å and 3 Ba at 3.52 Å"}, "lowest_mixture_of_other_formulas": [{"formula": "BaPdGa", "space_group": "P2_13", "share_of_atoms": 0.5, "formation_energy_eV_per_atom": -0.705, "structure_is_from": "Alexandria"}, {"formula": "SrPdGa", "space_group": "P2_1/c", "share_of_atoms": 0.5, "formation_energy_eV_per_atom": -0.72, "structure_is_by_analogy": true}], "energy_above_that_mixture_meV_per_atom": 55}, "notes_on_the_results": {"notes": ["The formation energy is relative to bcc Ba, fcc Sr (ferromagnetic in r²SCAN, unlike the real metal; the moments lower that metal by about 8 meV per Sr atom), fcc Pd (ferromagnetic in r²SCAN, unlike the real metal; the moments lower that metal by about 10 meV per Pd atom) and α-Ga.", "No lower state came from starting with parallel spins."]}, "run_times": {"relaxation_and_ground_state": ["The learned potential PET-MAD, first guess at the structure, which DFT may not use (6 atoms): 15 s on 4 vCPUs (AMD EPYC).", "r²SCAN single point, 5 runs (6 atoms): from 8 s (243 k-points, light settings) to 17 s (576 k-points) on 4 vCPUs (AMD EPYC), summing to 62 s.", "r²SCAN relaxation (6 atoms, 243 k-points, 5 steps): 14 s on 4 vCPUs (AMD EPYC).", "r²SCAN relaxation (6 atoms, 576 k-points, 5 steps): 7 s on 16 vCPUs (AMD EPYC).", "r²SCAN single point with band energies (6 atoms, 405 k-points, bands at 191 k-points): 16 s on 4 vCPUs (AMD EPYC).", "Together these used 9.0 vCPU-minutes."]}}